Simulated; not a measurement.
{"formula": "K3Tl3SnBr8", "space_group": "R-3m", "property": "band gap", "method": {"name": "HSE06, without phonons or spin–orbit coupling, but for the values that name the coupling", "program": "dft", "known_error": "In our tests on ten halides of Tl or Pb, HSE06 without spin–orbit coupling missed the measured gap by 0.3 eV on average, either way."}, "notes": ["The change that spin–orbit coupling makes to the gap is from HSE06 made self-consistent with it.", "In our tests on five halides of Tl or Pb, HSE06's gap with the coupling was 0.4 to 1.0 eV narrower than the measured one.", "Coordinates of k are in the reciprocal axes of the conventional cell."], "structure": {"cell": {"a": 9.262, "c": 22.716}, "sites": [["K", "9d", 0.5, 0, 0.5], ["Tl", "9e", 0.5, 0, 0], ["Sn", "3b", 0, 0, 0.5], ["Br", "6c", 0, 0, 0.2476], ["Br", "18h", 0.1544, 0.8456, 0.5748]], "relaxed_in": "r²SCAN+rVV10", "starting_structure": "a calculated one from the Alexandria database"}, "values": {"band_gap_eV": 3.68, "gap_type": "indirect", "valence_top_at": "zone-boundary point k = (0, 0.5, 1)", "conduction_bottom_at": "zone-boundary point k = (0.5, 0, 0.5)", "least_direct_gap_eV": 3.73, "least_direct_gap_at": "zone-boundary point k = (0.5, 0, 0.5)", "band_gap_with_spin_orbit_eV": 3.53, "least_direct_gap_with_spin_orbit_eV": 3.58}, "ground_state": {"method": "r²SCAN+rVV10", "program": "dft", "energy_above_hull_meV_per_atom": 36, "band_gap_eV": 3.15, "band_gap_with_spin_orbit_eV": 3.01, "magnetic_order": "none"}, "run_times": {"this_property": ["HSE06 single point with band energies, 2 runs (15 atoms): 9 s (2×2×2 k-mesh, bands at 1 k-point) and 28 s (9 k-points, bands at 3 k-points) on 16 vCPUs.", "HSE06+SOC single point with band energies (15 atoms, 9 k-points, bands at 3 k-points): 2.2 min on 32 vCPUs (Intel Xeon).", "Together these used 82 vCPU-minutes."]}}